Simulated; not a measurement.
{"formula": "CsTl2BrF2", "space_group": "P2_1/m", "property": "Bader charges", "method": {"name": "r²SCAN+rVV10, with Bader's analysis of the density", "program": "our DFT code", "known_error": "In our tests on over 100 crystals, our DFT code's and VASP's mean charges of an element differed by 0.01 e in the median, and by about 0.3 e at most, in perchlorates, where our DFT code's match a calculation with all the electrons."}, "notes": ["A Bader charge is not an oxidation state: in a salt it's usually smaller, and in an alloy it also counts how the atoms share the space.", "Our own script averages the atoms' charges, and gives any maximum of the density on a bond between two like atoms of a non-metal or metalloid to those atoms.", "The values leave out spin–orbit coupling.", "The remaining notes are on the crystal's structure and ground state.", "Without spin–orbit coupling, the gap in r²SCAN+rVV10 of a halide of Tl or Pb is typically about 10% too narrow.", "With spin–orbit coupling a gap in r²SCAN+rVV10 is usually too narrow, so it needn't be nearer the real one than the gap without."], "values": {"mean_charges_e": {"Cs": 0.88, "Tl": 0.73, "Br": -0.72, "F": -0.8}, "mean_basin_volumes_Å3": {"Cs": 36.6, "Tl": 31.0, "Br": 42.5, "F": 16.2}}, "structure": {"cell": {"a": 7.344, "b": 6.288, "c": 7.794, "beta": 105.05}, "sites": [["Cs", "2e", 0.1882, 0.25, 0.4553], ["Tl", "2e", 0.088, 0.25, 0.9578], ["Tl", "2e", 0.5994, 0.25, 0.1448], ["Br", "2e", 0.6657, 0.25, 0.7492], ["F", "4f", 0.1451, 0.5085, 0.7517]], "relaxed_in": "r²SCAN+rVV10", "starting_structure": "a calculated one from the Alexandria database"}, "ground_state": {"method": "r²SCAN+rVV10", "program": "our DFT code", "energy_above_hull_meV_per_atom": 35, "magnetic_order": "none"}, "run_times": {"this_property": ["Our DFT code, r²SCAN+rVV10 single point with Bader charges (12 atoms, 120 k-points): 6 s on 16 vCPUs (AMD EPYC)."]}}